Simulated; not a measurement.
{"formula": "SrMgF4", "space_group": "P2_1", "property": "the gap, split-off energies, and Rashba and valley splittings of an insulator", "method": {"name": "a study of the band edges with spin–orbit coupling, starting from the crystal as relaxed in r²SCAN", "program": "dft", "settings": {"functional": "r2SCAN"}, "run_in": "r²SCAN with spin–orbit coupling", "as_run": ["The DFT code calculated the crystal again in r²SCAN with spin–orbit coupling, self-consistently and with no atom moved."], "in_general": "The DFT code finds the band edges self-consistently with spin–orbit coupling, on the ground state's structure. A Rashba or other linear coefficient is half the slope at which the spins' branches part, from where time reversal joins them. In r²SCAN, split-off energies lie typically 5% under the measurements in Carrier and Wei (arXiv:cond-mat/0403409). One giant Rashba splitting matches Sakano's photoemission (arXiv:1205.3005). The gaps are too narrow. The DFT code gives the levels and spins. Our own scripts take their differences and slopes, and take the crystal field out of a split-off energy by Hopfield's model."}, "notes": ["The DFT code calculated the crystal again in r²SCAN with spin–orbit coupling, self-consistently and with no atom moved."], "values": {"band_gap_with_spin–orbit_coupling_in_r²SCAN_in_eV": 7.72, "split-off_energy_of_the_valence_edge_in_r²SCAN_in_eV": null, "spin_splitting_at_the_valence_edge_in_r²SCAN_in_meV": 0, "linear_coefficient_of_the_valence_edge's_spin_splitting_in_r²SCAN_in_eV_Å": 0.01, "share_of_Rashba's_pattern_in_the_valence_edge's_spins_in_r²SCAN_in_%": 0, "share_of_the_valence_edge's_spins_on_one_axis_in_r²SCAN_in_%": null, "overall_share_of_the_valence_edge's_spins_on_one_axis_in_r²SCAN_in_%": null, "split-off_energy_of_the_conduction_edge_in_r²SCAN_in_eV": null, "spin_splitting_at_the_conduction_edge_in_r²SCAN_in_meV": 0, "linear_coefficient_of_the_conduction_edge's_spin_splitting_in_r²SCAN_in_eV_Å": 0.0, "share_of_Rashba's_pattern_in_the_conduction_edge's_spins_in_r²SCAN_in_%": 0, "share_of_the_conduction_edge's_spins_on_one_axis_in_r²SCAN_in_%": null, "overall_share_of_the_conduction_edge's_spins_on_one_axis_in_r²SCAN_in_%": null, "valley_splitting_of_the_valence_edge_in_r²SCAN_in_meV": 0}, "structure": {"cell": {"a": 7.473, "b": 16.888, "c": 7.801, "beta": 105}, "sites": [["Sr", "2a", 0.1576, 0, 0.1632], ["Sr", "2a", 0.1521, 0.67, 0.6604], ["Sr", "2a", 0.1681, 0.3349, 0.6652], ["Sr", "2a", 0.1821, 0.6799, 0.1679], ["Sr", "2a", 0.2151, 0.0187, 0.683], ["Sr", "2a", 0.2318, 0.3542, 0.1828], ["Mg", "2a", 0.3263, 0.8596, 0.4563], ["Mg", "2a", 0.3262, 0.8571, 0.9559], ["Mg", "2a", 0.3319, 0.1936, 0.9598], ["Mg", "2a", 0.3387, 0.1927, 0.4557], ["Mg", "2a", 0.3383, 0.5245, 0.4621], ["Mg", "2a", 0.3428, 0.5251, 0.9584], ["F", "2a", 0.0892, 0.9198, 0.8712], ["F", "2a", 0.0958, 0.5839, 0.3864], ["F", "2a", 0.0984, 0.9248, 0.4287], ["F", "2a", 0.1006, 0.2591, 0.9276], ["F", "2a", 0.113, 0.2598, 0.3744], ["F", "2a", 0.1118, 0.5888, 0.9134], ["F", "2a", 0.16, 0.7656, 0.4276], ["F", "2a", 0.171, 0.1002, 0.4007], ["F", "2a", 0.172, 0.4334, 0.9029], ["F", "2a", 0.177, 0.0989, 0.9388], ["F", "2a", 0.2124, 0.4256, 0.446], ["F", "2a", 0.2091, 0.756, 0.9098], ["F", "2a", 0.275, 0.1906, 0.6921], ["F", "2a", 0.2763, 0.859, 0.1942], ["F", "2a", 0.3372, 0.5467, 0.7099], ["F", "2a", 0.3495, 0.507, 0.2118], ["F", "2a", 0.3821, 0.8705, 0.7192], ["F", "2a", 0.3841, 0.2072, 0.2193], ["F", "2a", 0.4206, 0.9723, 0.4557], ["F", "2a", 0.4237, 0.9681, 0.0051], ["F", "2a", 0.4312, 0.3054, 0.9497], ["F", "2a", 0.4344, 0.634, 0.4464], ["F", "2a", 0.4515, 0.2982, 0.5249], ["F", "2a", 0.4521, 0.63, 0.0381]], "relaxed_in": "r²SCAN", "starting_structure": "a measured one from the Crystallography Open Database"}, "notes_on_the_results": {"notes": ["Band gap with the coupling: 7.72 eV, direct, at Γ, against 7.72 eV without it.", "Without the coupling, neither edge is a threefold level that lies clear of the other bands, so no split-off energy is given.", "Spins at the valence edge: the band's two branches lie within 1 meV of each other. Near Γ they have no splitting that is linear in k, or one with a coefficient under 0.05 eV Å. The fit gives about 0.008, which is too small for this tool to resolve.", "Spins at the conduction edge: the band's two branches lie within 1 meV of each other. Near Γ they have no splitting that is linear in k, or one with a coefficient under 0.05 eV Å."]}, "run_times": {"this_calculation": ["r²SCAN+SOC single point with band energies (72 atoms, 12 k-points, with a search for the band edges over many further k-points): 16 min on 16 vCPUs (Intel Xeon)."]}}